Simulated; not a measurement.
{"formula": "Mg2Ir12P7", "space_group": "P-6", "property": "optical response and colour of a metal", "method": {"name": "r²SCAN", "program": "dft", "known_error": "In our tests on 21 metals, its reflectance near 633 nm missed the measured one by 4 percentage points in the median, but by 19 to 28 in copper, TiN and AuAl₂, and in an earlier test by 38 in VN."}, "notes": ["The spectrum is that of independent particles, without local fields or spin–orbit coupling. The free electrons' damping isn't calculated, but taken as 0.1 eV. The transitions between bands are smeared by 0.1 eV, and their lifetimes, which would smooth peaks and dips, are left out.", "A reflectance is a flat surface's at normal incidence, and the colour is that of its mirror reflection in daylight. They and ε are means over polarisations. The film is free-standing and has that mean ε, and the sunlight is AM1.5G. The sphere is far smaller than the wavelength, and a value for a range is a mean over photon energy.", "The lowest plasmon is taken as the first energy at which ε₁ rises through zero with an ε₂ under 2, or under 5 if that zero is sharp."], "values": {"unscreened_plasma_energy_of_free_electrons_eV": 1.99, "least_unscreened_plasma_energy_over_polarisations_eV": 1.55, "polarisation_of_plasmon_and_onset": "along c", "lowest_plasmon_eV": null, "interband_onset_eV": null, "reflectance_percent": {"450 nm": 49, "550 nm": 46, "633 nm": 48, "650 nm": 48}, "permittivity_at_633_nm": {"ε1": 11, "ε2": 18}, "interband_ε2": {"0.5 eV": 56, "0.75 eV": 29, "1 eV": 21, "1.25 eV": 24, "1.5 eV": 17, "2 eV": 18, "3 eV": 18, "5 eV": 11}, "colour_CIELAB": {"L*": 74, "a*": 2, "b*": -1, "C*": 3}, "sunlight_absorbed_by_an_opaque_piece_percent": 50, "daylight_through_a_10_nm_film_percent": 24, "width_of_hyperbolic_range_eV": 0.0, "absorption_of_a_small_sphere_in_water_um2_per_um3": {"400 to 700 nm": 10, "700 to 1350 nm": 4.7}, "mean_interband_ε2_from_800_to_2500_nm": 27}, "structure": {"cell": {"a": 9.639, "c": 3.764}, "sites": [["Mg", "1a", 0, 0, 0], ["Mg", "1d", "1/3", "2/3", 0.5], ["Ir", "3j", 0.1281, 0.4073, 0], ["Ir", "3j", 0.4006, 0.2236, 0], ["Ir", "3k", 0.0491, 0.7934, 0.5], ["Ir", "3k", 0.5082, 0.0607, 0.5], ["P", "1e", "2/3", "1/3", 0], ["P", "3j", 0.077, 0.6157, 0], ["P", "3k", 0.2573, 0.0472, 0.5]], "relaxed_in": "r²SCAN", "starting_structure": "a guess, made by putting other elements into another crystal's structure, and relaxing or resizing it with learned potentials"}, "ground_state": {"method": "r²SCAN", "program": "dft", "energy_above_hull_meV_per_atom": 54, "magnetic_order": "none"}, "notes_on_the_results": {"notes": ["The free electrons' plasma energy is 1.99 eV (1.5 across c and 2.7 along c). The plasmon is given for light polarised along c, where the crystal conducts best. That polarisation's ε₁ first rises through zero at 0.90 eV, but with an ε₂ of 20 that is too damped to count as a plasmon. That polarisation has no plasmon up to 24 eV.", "For light polarised along c, the ε₂ of the transitions between bands is already over 1 at 0.3 eV, the lowest energy that is looked at, so no onset is given.", "The absorption of a small sphere of it in water has no strong, clear peak between 0.5 and 5 eV, but rises to 41 μm² per μm³ by 5 eV. The sphere's plasmon needs ε₁ near −3.5 and a small ε₂.", "From 0.3 eV, the lowest energy that is looked at, to 0.90 eV, ε₁ is negative for one polarisation and positive for another. But to count as hyperbolic it has to be larger in size than ε₂ in both, and no such range is 0.05 eV wide. Within that stretch it comes nearest at 0.40 eV, where ε is 21 + 62i across c and −28 + 75i along c."]}, "run_times": {"this_property": ["r²SCAN single point with independent-particle optics (21 atoms, 300 k-points, 284 bands, k·p interpolation between the k-points): 1.9 min on 16 vCPUs (Intel Xeon)."]}}